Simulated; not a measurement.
{"series": "Wet etching of SiH₃–SiH₃, with 4 further water molecules", "what_changes": "the etchant", "about": "These values are gathered from the members' own records, and the series may have further members that aren't given here. A pair of members is compared in the methods that have both. The methods disagree on it if two put it in opposite orders, each by more than any stated margin, and it's otherwise too close to tell if one is within that margin. Signs are counted likewise. A percentage is null where the mean size is within the margin. Agreement between methods doesn't show that they're right.", "quantities": [{"quantity": "the free-energy barrier at 25 °C, in kJ/mol, as the largest rise from the separate reactants, their complex or an intermediate", "methods_and_checks": ["Each cluster is a free molecule, whose name gives the bond that breaks after a dash, or as atoms 1 and 2 of its SMILES, and one step's rate isn't a film's etch rate. The functionals' values are def2-TZVPD single points by PySCF 2.15.1, in SMD water unless another continuum is named, on B3LYP-D4's structures, which a learned potential proposed, and with B3LYP-D4's vibrations. Any CCSD(T) is Psi4 1.11's DLPNO, with MP2's correction to the basis limit and ωB97M-V's solvation. The separate reactants are the cluster alone, and the etchant with its waters, each at 1 mol/L but for water, which is pure. Every method's barrier is along the path whose top is the lowest found by ωB97M-V, though it may start from a minimum beside that path, and every method's highest free energy is on that same path, which needn't be the lowest by the other methods. These calculations missed their check against measurements. ωB97M-V's barriers are 13 kJ/mol (17%) off on average for molecules in water, and order 49 of 53 clearly different pairs rightly, but its differences are about as far off as the measured ones are large. Against films' etch rates it's 27 kJ/mol (30%) off for Si, Ge and their compounds, and 44 (54%) too low for metals' oxides. It orders only 24 of 35 clear pairs of films rightly, and wrongly makes nitride faster than silica in dilute HF, and Ge slower than Si in H₂O₂.", {"for": ["OH⁻"], "about": "Water's own path also runs in such a bath, so a barrier above water's doesn't mean that this etchant slows the step."}, {"for": ["H₂O₂, as an oxidant", "HO₂⁻, as an oxidant"], "about": "In our oxidations by peroxides, ωB97M-V is on average 14 kJ/mol (about 12% of the barrier) above CCSD(T) at 100 highest saddles whose O–O is over 1.7 Å, by up to 49, but on average level with it at 292 shorter ones. So a barrier with a long O–O is probably too high, and its choice between two mechanisms with unlike O–O lengths is unreliable."}, {"for": ["H₂O₂, as an oxidant", "HO₂⁻, as an oxidant"], "about": "The products' complex is the lowest oxidised form that was found, which may lie further steps beyond the last saddle."}], "members": [{"member": "water", "note": "Associative.", "ωB97M-V": 127.1, "PBE0-D3(BJ)": 123.1, "r²SCAN-D4": 120.4, "LC-ωPBE-D3(BJ)": 137.6, "CCSD(T)": 143.1, "ωB97M-V in C-PCM": 140.3}, {"member": "OH⁻", "note": "Associative.", "ωB97M-V": 49.9, "PBE0-D3(BJ)": 53.0, "r²SCAN-D4": 55.4, "LC-ωPBE-D3(BJ)": 67.4, "CCSD(T)": 58.8, "ωB97M-V in C-PCM": 41.3}, {"member": "HF", "note": "Associative. Its record lists a doubt.", "ωB97M-V": 97.9, "PBE0-D3(BJ)": 104.4, "r²SCAN-D4": 97.7, "LC-ωPBE-D3(BJ)": 113.3, "CCSD(T)": 109.3, "ωB97M-V in C-PCM": 106.7}, {"member": "F⁻", "note": "Associative. Its record lists a doubt.", "ωB97M-V": 99.5, "PBE0-D3(BJ)": 108.0, "r²SCAN-D4": 105.0, "LC-ωPBE-D3(BJ)": 123.5, "CCSD(T)": 108.4, "ωB97M-V in C-PCM": 93.9}, {"member": "HF₂⁻", "note": "Associative.", "ωB97M-V": 105.0, "PBE0-D3(BJ)": 104.1, "r²SCAN-D4": 98.2, "LC-ωPBE-D3(BJ)": 119.8, "CCSD(T)": 122.0, "ωB97M-V in C-PCM": 99.9}, {"member": "H₂O₂, as an oxidant", "note": "Oxidation in several steps.", "ωB97M-V": 126.9, "PBE0-D3(BJ)": 111.0, "r²SCAN-D4": 84.4, "LC-ωPBE-D3(BJ)": 145.2, "CCSD(T)": 128.4, "ωB97M-V in C-PCM": 133.4}, {"member": "HO₂⁻, as an oxidant", "note": "Oxidation in several steps.", "ωB97M-V": 78.3, "PBE0-D3(BJ)": 66.0, "r²SCAN-D4": 46.4, "LC-ωPBE-D3(BJ)": 108.5, "CCSD(T)": 71.5, "ωB97M-V in C-PCM": 66.1}], "agreement": {"margin": 4.0, "all methods": {"on_each_member's_sign": {"agree": 7, "disagree": 0}, "on_each_pair's_order": {"agree": 13, "disagree": 8}}, "PBE0-D3(BJ) against ωB97M-V": {"on_each_member's_sign": {"agree": 7, "disagree": 0}, "on_each_pair's_order": {"agree": 16, "disagree": 0, "too_close_to_tell": 5}, "mean_difference": -2.14, "mean_absolute_difference_as_percent_of_the_mean_size": 7.5, "mean_absolute_difference_in_changes_between_members_as_percent_of_their_mean_size": 35.1}, "r²SCAN-D4 against ωB97M-V": {"on_each_member's_sign": {"agree": 7, "disagree": 0}, "on_each_pair's_order": {"agree": 13, "disagree": 5, "too_close_to_tell": 3}, "mean_difference": -11.0, "mean_absolute_difference_as_percent_of_the_mean_size": 14.5, "mean_absolute_difference_in_changes_between_members_as_percent_of_their_mean_size": 67.1}, "LC-ωPBE-D3(BJ) against ωB97M-V": {"on_each_member's_sign": {"agree": 7, "disagree": 0}, "on_each_pair's_order": {"agree": 18, "disagree": 0, "too_close_to_tell": 3}, "mean_difference": 18.7, "mean_absolute_difference_as_percent_of_the_mean_size": 19.1, "mean_absolute_difference_in_changes_between_members_as_percent_of_their_mean_size": 23.9}, "CCSD(T) against ωB97M-V": {"on_each_member's_sign": {"agree": 7, "disagree": 0}, "on_each_pair's_order": {"agree": 19, "disagree": 0, "too_close_to_tell": 2}, "mean_difference": 8.13, "mean_absolute_difference_as_percent_of_the_mean_size": 10.3, "mean_absolute_difference_in_changes_between_members_as_percent_of_their_mean_size": 30.6}, "ωB97M-V in C-PCM against ωB97M-V": {"on_each_member's_sign": {"agree": 7, "disagree": 0}, "on_each_pair's_order": {"agree": 18, "disagree": 1, "too_close_to_tell": 2}, "mean_difference": -0.429, "mean_absolute_difference_as_percent_of_the_mean_size": 8.8, "mean_absolute_difference_in_changes_between_members_as_percent_of_their_mean_size": 36.6}}}, {"quantity": "the path's highest free energy above the separate reactants at 25 °C, in kJ/mol", "methods_and_checks": ["Each cluster is a free molecule, whose name gives the bond that breaks after a dash, or as atoms 1 and 2 of its SMILES, and one step's rate isn't a film's etch rate. The functionals' values are def2-TZVPD single points by PySCF 2.15.1, in SMD water unless another continuum is named, on B3LYP-D4's structures, which a learned potential proposed, and with B3LYP-D4's vibrations. Any CCSD(T) is Psi4 1.11's DLPNO, with MP2's correction to the basis limit and ωB97M-V's solvation. The separate reactants are the cluster alone, and the etchant with its waters, each at 1 mol/L but for water, which is pure. Every method's barrier is along the path whose top is the lowest found by ωB97M-V, though it may start from a minimum beside that path, and every method's highest free energy is on that same path, which needn't be the lowest by the other methods. These calculations missed their check against measurements. ωB97M-V's barriers are 13 kJ/mol (17%) off on average for molecules in water, and order 49 of 53 clearly different pairs rightly, but its differences are about as far off as the measured ones are large. Against films' etch rates it's 27 kJ/mol (30%) off for Si, Ge and their compounds, and 44 (54%) too low for metals' oxides. It orders only 24 of 35 clear pairs of films rightly, and wrongly makes nitride faster than silica in dilute HF, and Ge slower than Si in H₂O₂.", {"for": ["OH⁻"], "about": "Water's own path also runs in such a bath, so a barrier above water's doesn't mean that this etchant slows the step."}, {"for": ["H₂O₂, as an oxidant", "HO₂⁻, as an oxidant"], "about": "In our oxidations by peroxides, ωB97M-V is on average 14 kJ/mol (about 12% of the barrier) above CCSD(T) at 100 highest saddles whose O–O is over 1.7 Å, by up to 49, but on average level with it at 292 shorter ones. So a barrier with a long O–O is probably too high, and its choice between two mechanisms with unlike O–O lengths is unreliable."}, {"for": ["H₂O₂, as an oxidant", "HO₂⁻, as an oxidant"], "about": "The products' complex is the lowest oxidised form that was found, which may lie further steps beyond the last saddle."}], "members": [{"member": "water", "ωB97M-V": 127.1, "PBE0-D3(BJ)": 123.1, "r²SCAN-D4": 120.4, "LC-ωPBE-D3(BJ)": 137.6, "CCSD(T)": 143.1, "ωB97M-V in C-PCM": 140.3}, {"member": "OH⁻", "ωB97M-V": 49.9, "PBE0-D3(BJ)": 53.0, "r²SCAN-D4": 55.4, "LC-ωPBE-D3(BJ)": 67.4, "CCSD(T)": 58.8, "ωB97M-V in C-PCM": 41.3}, {"member": "HF", "ωB97M-V": 97.9, "PBE0-D3(BJ)": 104.4, "r²SCAN-D4": 97.7, "LC-ωPBE-D3(BJ)": 113.3, "CCSD(T)": 109.3, "ωB97M-V in C-PCM": 106.7}, {"member": "F⁻", "ωB97M-V": 99.5, "PBE0-D3(BJ)": 108.0, "r²SCAN-D4": 105.0, "LC-ωPBE-D3(BJ)": 123.5, "CCSD(T)": 108.4, "ωB97M-V in C-PCM": 93.9}, {"member": "HF₂⁻", "ωB97M-V": 105.0, "PBE0-D3(BJ)": 104.1, "r²SCAN-D4": 98.2, "LC-ωPBE-D3(BJ)": 119.8, "CCSD(T)": 122.0, "ωB97M-V in C-PCM": 99.9}, {"member": "H₂O₂, as an oxidant", "ωB97M-V": 126.9, "PBE0-D3(BJ)": 111.0, "r²SCAN-D4": 84.4, "LC-ωPBE-D3(BJ)": 145.2, "CCSD(T)": 128.4, "ωB97M-V in C-PCM": 133.4}, {"member": "HO₂⁻, as an oxidant", "ωB97M-V": 78.3, "PBE0-D3(BJ)": 66.0, "r²SCAN-D4": 46.4, "LC-ωPBE-D3(BJ)": 108.5, "CCSD(T)": 71.5, "ωB97M-V in C-PCM": 66.1}], "agreement": {"margin": 4.0, "all methods": {"on_each_member's_sign": {"agree": 7, "disagree": 0}, "on_each_pair's_order": {"agree": 13, "disagree": 8}}, "PBE0-D3(BJ) against ωB97M-V": {"on_each_member's_sign": {"agree": 7, "disagree": 0}, "on_each_pair's_order": {"agree": 16, "disagree": 0, "too_close_to_tell": 5}, "mean_difference": -2.14, "mean_absolute_difference_as_percent_of_the_mean_size": 7.5, "mean_absolute_difference_in_changes_between_members_as_percent_of_their_mean_size": 35.1}, "r²SCAN-D4 against ωB97M-V": {"on_each_member's_sign": {"agree": 7, "disagree": 0}, "on_each_pair's_order": {"agree": 13, "disagree": 5, "too_close_to_tell": 3}, "mean_difference": -11.0, "mean_absolute_difference_as_percent_of_the_mean_size": 14.5, "mean_absolute_difference_in_changes_between_members_as_percent_of_their_mean_size": 67.1}, "LC-ωPBE-D3(BJ) against ωB97M-V": {"on_each_member's_sign": {"agree": 7, "disagree": 0}, "on_each_pair's_order": {"agree": 18, "disagree": 0, "too_close_to_tell": 3}, "mean_difference": 18.7, "mean_absolute_difference_as_percent_of_the_mean_size": 19.1, "mean_absolute_difference_in_changes_between_members_as_percent_of_their_mean_size": 23.9}, "CCSD(T) against ωB97M-V": {"on_each_member's_sign": {"agree": 7, "disagree": 0}, "on_each_pair's_order": {"agree": 19, "disagree": 0, "too_close_to_tell": 2}, "mean_difference": 8.13, "mean_absolute_difference_as_percent_of_the_mean_size": 10.3, "mean_absolute_difference_in_changes_between_members_as_percent_of_their_mean_size": 30.6}, "ωB97M-V in C-PCM against ωB97M-V": {"on_each_member's_sign": {"agree": 7, "disagree": 0}, "on_each_pair's_order": {"agree": 18, "disagree": 1, "too_close_to_tell": 2}, "mean_difference": -0.429, "mean_absolute_difference_as_percent_of_the_mean_size": 8.8, "mean_absolute_difference_in_changes_between_members_as_percent_of_their_mean_size": 36.6}}}, {"quantity": "the free energy of the whole reaction with the neutral reagent, between separate molecules with no explicit water at 25 °C, in kJ/mol", "methods_and_checks": ["Each cluster is a free molecule, whose name gives the bond that breaks after a dash, or as atoms 1 and 2 of its SMILES, and one step's rate isn't a film's etch rate. The functionals' values are def2-TZVPD single points by PySCF 2.15.1, in SMD water unless another continuum is named, on B3LYP-D4's structures, which a learned potential proposed, and with B3LYP-D4's vibrations. Any CCSD(T) is Psi4 1.11's DLPNO, with MP2's correction to the basis limit and ωB97M-V's solvation. The separate reactants are the cluster alone, and the etchant with its waters, each at 1 mol/L but for water, which is pure.", "Against eight measured equilibria, ωB97M-V's net reactions are 28 kJ/mol (109%) too favourable for the four in which HF replaces a borate's OH, and 6 (47%) off on average for the rest.", {"for": ["HF"], "about": "Against the NBS tables (Wagman et al., J. Phys. Chem. Ref. Data 11, Suppl. 2, 1982), ωB97M-V in SMD hydrates a lone HF 14 kJ/mol (43%) too weakly, and a water 4 kJ/mol (16%) too strongly, which by itself makes the side with HF too high."}], "members": [{"member": "water", "ωB97M-V": -83.8, "PBE0-D3(BJ)": -62.8, "r²SCAN-D4": -75.6, "LC-ωPBE-D3(BJ)": -70.0, "CCSD(T)": -78.4, "ωB97M-V in C-PCM": -87.9}, {"member": "HF", "ωB97M-V": -116.2, "PBE0-D3(BJ)": -93.1, "r²SCAN-D4": -108.8, "LC-ωPBE-D3(BJ)": -101.3, "CCSD(T)": -111.1, "ωB97M-V in C-PCM": -117.5}, {"member": "H₂O₂, as an oxidant", "ωB97M-V": -502.7, "PBE0-D3(BJ)": -475.6, "r²SCAN-D4": -489.2, "LC-ωPBE-D3(BJ)": -490.9, "CCSD(T)": -512.1, "ωB97M-V in C-PCM": -504.9}], "agreement": {"margin": 4.0, "all methods": {"on_each_member's_sign": {"agree": 3, "disagree": 0}, "on_each_pair's_order": {"agree": 3, "disagree": 0}}, "PBE0-D3(BJ) against ωB97M-V": {"on_each_member's_sign": {"agree": 3, "disagree": 0}, "on_each_pair's_order": {"agree": 3, "disagree": 0}, "mean_difference": 23.7, "mean_absolute_difference_as_percent_of_the_mean_size": 10.1, "mean_absolute_difference_in_changes_between_members_as_percent_of_their_mean_size": 1.5}, "r²SCAN-D4 against ωB97M-V": {"on_each_member's_sign": {"agree": 3, "disagree": 0}, "on_each_pair's_order": {"agree": 3, "disagree": 0}, "mean_difference": 9.7, "mean_absolute_difference_as_percent_of_the_mean_size": 4.1, "mean_absolute_difference_in_changes_between_members_as_percent_of_their_mean_size": 1.5}, "LC-ωPBE-D3(BJ) against ωB97M-V": {"on_each_member's_sign": {"agree": 3, "disagree": 0}, "on_each_pair's_order": {"agree": 3, "disagree": 0}, "mean_difference": 13.5, "mean_absolute_difference_as_percent_of_the_mean_size": 5.8, "mean_absolute_difference_in_changes_between_members_as_percent_of_their_mean_size": 0.7}, "CCSD(T) against ωB97M-V": {"on_each_member's_sign": {"agree": 3, "disagree": 0}, "on_each_pair's_order": {"agree": 3, "disagree": 0}, "mean_difference": 0.367, "mean_absolute_difference_as_percent_of_the_mean_size": 2.8, "mean_absolute_difference_in_changes_between_members_as_percent_of_their_mean_size": 3.5}, "ωB97M-V in C-PCM against ωB97M-V": {"on_each_member's_sign": {"agree": 3, "disagree": 0}, "on_each_pair's_order": {"agree": 3, "disagree": 0}, "mean_difference": -2.53, "mean_absolute_difference_as_percent_of_the_mean_size": 1.1, "mean_absolute_difference_in_changes_between_members_as_percent_of_their_mean_size": 0.7}}}]}